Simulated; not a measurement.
{"formula": "FeGeOSe", "space_group": "P2_12_12_1", "property": "relaxed structure and formation energy", "method": {"name": "r²SCAN", "program": "dft", "known_error": "On compounds other than oxides and halides in our tests, it missed measured formation enthalpies by 0.06 eV per atom and volumes by 1.6% on average. Its competing phases and elements may have used any of our builds. Put on one zero, their energies agreed within 0.13 meV per atom in nine of ten, but about one magnetic run in fifty ended in another state."}, "notes": ["DFT took every step of the relaxation. No distortion of lower symmetry was looked for, except any that an order of spins or orbitals brings, so the crystal may be unstable against one.", "The hull is built from a list of measured and predicted phases of these elements, in the same method. Most of those were relaxed by a learned potential and then loosely by DFT, which in a few left the potential's cell as it was.", "In our tests the cohesive energies of 22 transition metals missed by 0.4 eV per atom on average, and a compound carries its elements' errors in proportion.", "r²SCAN can choose the wrong magnetic order, or give one to a crystal that really has none."], "caution": "Some of these results are doubtful; see the notes after them.", "structure": {"cell": {"a": 6.095, "b": 4.765, "c": 9.823}, "sites": [["Fe", "4a", 0.0723, 0.1856, 0.434], ["Ge", "4a", -0.003, 0.2497, 0.9019], ["O", "4a", 0.1254, 0.9238, 0.9611], ["Se", "4a", 0.22, 0.5266, 0.241]], "relaxed_in": "r²SCAN", "before_relaxation": {"source": "a calculated one from the Open Quantum Materials Database", "space_group": "P2_12_12_1", "cell": {"a": 5.919, "b": 6.348, "c": 8.14}, "sites": [["Fe", "4a", 0.0132, 0.2053, 0.4317], ["Ge", "4a", 0.0237, 0.1683, 0.9582], ["O", "4a", 0.1978, 0.9277, 0.9845], ["Se", "4a", 0.2483, 0.507, 0.2629]]}}, "values": {"formation_energy_eV_per_atom": -0.697, "energy_above_hull_meV_per_atom": 190, "cohesive_energy_eV_per_atom": 4.18, "band_gap_eV": 0.72, "gap_is_direct": false, "least_direct_gap_eV": 0.86, "density_g_per_cm3": 5.2, "volume_Å3_per_atom": 17.83, "magnetic_order": "antiferromagnetic", "kind_of_order_is_decided_in_this_method": true, "net_moment_μB_per_formula_unit": 0.0, "dimensions_of_bonding": 3, "is_polar": false, "nearest_neighbours_Å": {"Ge–O": 1.83, "Fe–O": 1.93, "Ge–Se": 2.56}, "neighbours": {"Fe": "2 O at 1.93 and 1.95 Å (132° apart), 2 Se at 2.59 and 2.65 Å and 1 Ge at 2.66 Å [FeO₂Se₂, with angles of 86 to 132°]", "Ge": "1 O at 1.83 Å, 2 Se at 2.56 and 2.57 Å and 1 Fe at 2.66 Å [GeOSe₂, with angles of 91, 105 and 109°]", "O": "1 Ge at 1.83 Å and 2 Fe at 1.93 and 1.95 Å", "Se": "2 Ge at 2.56 and 2.57 Å and 2 Fe at 2.59 and 2.65 Å"}, "shortest_distances_of_other_pairs_Å": {"Fe–Fe": 3.37, "Ge–Ge": 3.61}, "lowest_mixture_of_other_formulas": [{"formula": "FeSe", "space_group": "P4/nmm", "share_of_atoms": 0.5, "formation_energy_eV_per_atom": -0.411, "structure_is_from": "the Materials Project"}, {"formula": "GeO2", "space_group": "P4_2/mnm", "share_of_atoms": 0.375, "formation_energy_eV_per_atom": -1.818, "structure_is_from": "the Materials Project"}, {"formula": "Ge", "share_of_atoms": 0.125}], "energy_above_that_mixture_meV_per_atom": 190}, "notes_on_the_results": {"notes": ["The crystal's relaxation moved far from the starting structure.", "Through its 2 O and 2 Se, Fe shares corners with 4 Fe (Fe–O/Se–Fe 115 to 120°) and 6 Ge. Through its 1 O and 2 Se, Ge shares corners with 6 Fe and 2 Ge (Ge–Se–Ge 96°).", "Started from a learned potential's guess instead, DFT relaxes the crystal into another form, which isn't clearly lower.", "The formation energy is relative to ferromagnetic bcc Fe, diamond Ge, O₂ molecules and trigonal Se.", "Another structure of this formula, one from OQMD in space group Pca2_1, lies 26 meV per atom above the crystal.", "The band gap is indirect, from the zone-boundary point k = (0, 0.5, 0) to a point near k = (0.11, 0.04, 0). The least direct gap lies at a point near k = (0.09, 0, 0). Here k is in the reciprocal axes of the conventional cell.", "Without a U, the gap in r²SCAN of a compound with moments on an open d shell can be several times too narrow."]}, "run_times": {"relaxation_and_ground_state": ["The learned potential PET-OMat, first guess at the structure, which DFT may not use (16 atoms): 8 s on 4 vCPUs (AMD EPYC).", "r²SCAN single point, 10 runs (16 atoms): from 19 s (64 k-points, light settings) to 57 s (36 k-points, spin-polarised) on 4 vCPUs (Intel Xeon), summing to 6.0 min.", "r²SCAN single point, 38 runs (spin-polarised): from 6 s (16 atoms, 72 k-points, light settings) to 71 s (32 atoms, 80 k-points, light settings) on 16 vCPUs, summing to 14 min.", "r²SCAN relaxation, 6 runs (16 atoms, spin-polarised): from 11 s (36 k-points, 2 steps) to 52 s (72 k-points, 6 steps) on 16 vCPUs (Intel Xeon), summing to 3.4 min.", "r²SCAN single point with band energies, 4 runs (16 atoms, 140 k-points, spin-polarised): from 16 s (bands at 10 k-points) to 67 s (bands at 127 k-points) on 16 vCPUs, summing to 2.6 min.", "Together these used 5.8 vCPU-hours."]}}